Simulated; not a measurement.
{"formula": "V2O3F", "space_group": "Amm2", "property": "magnetic ground state among collinear orders", "method": {"name": "r²SCAN+U (U = 1 eV on V)", "program": "dft", "known_error": "On oxides and halides with a U in our tests, it told rightly whether a magnet has a net moment or is an antiferromagnet in 158 of 184, missed measured ordered moments by 0.3 μB on average, and gave an order to 10 of 11 that really have none."}, "notes": ["The moments are spins alone, and a site's is that within a sphere whose radius is about 0.4 of its atom's shortest bond.", "A label such as V1 counts that element's sites, in the structure's order.", "In our tests on oxides, the gap in r²SCAN with a U missed measured ones by 0.5 eV on average, and was about as often too wide as too narrow."], "caution": "Some of these results are doubtful; see the notes after them.", "structure": {"cell": {"a": 2.985, "b": 6.293, "c": 6.684}, "sites": [["V", "2a", 0, 0, 0], ["V", "2b", 0.5, 0, 0.4554], ["O", "2a", 0, 0, 0.2629], ["O", "4e", 0.5, 0.1942, 0.9601], ["F", "2a", 0, 0, 0.6618]], "relaxed_in": "r²SCAN+U (U = 1 eV on V)", "starting_structure": "a calculated one from the Alexandria database"}, "values": {"magnetic_order": "ferromagnetic", "kind_of_order_is_decided_in_this_method": true, "net_moment_μB_per_formula_unit": 3.0, "magnetisation_T": 0.56, "site_moments_μB": {"V1": 0.93, "V2": 1.46, "O1": -0.09, "O2": -0.06}, "list_of_orders": [{"order": "parallel spins", "energy_meV_per_magnetic_atom": 0}, {"order": "spins opposed in none of the V1–V1 pairs at 2.98 Å, none of the V1–V2 pairs at 3.39 Å, half at 3.50 Å and half of the V1–V1 pairs at 4.59 Å", "energy_meV_per_magnetic_atom": 20}, {"order": "spins opposed in half of the V1–V1 pairs at 2.98 Å, 1/4 of the V1–V2 pairs at 3.39 Å, 1/4 at 3.50 Å and 1/4 of the V1–V1 pairs at 4.59 Å", "energy_meV_per_magnetic_atom": 21}, {"order": "spins opposed in all of the V1–V1 pairs at 2.98 Å, half of the V1–V2 pairs at 3.39 Å, half at 3.50 Å and half of the V1–V1 pairs at 4.59 Å", "energy_meV_per_magnetic_atom": 38}]}, "ground_state": {"method": "r²SCAN+U", "program": "dft", "energy_above_hull_meV_per_atom": 5}, "notes_on_the_results": {"notes": ["By their coarse meshes of k-points, the list's energies can be several meV off.", "The crystal lies 5 meV per atom above another structure of this formula, one from the Materials Project in space group Imma.", "This is the lowest state found from 12 collinear starts. The list's distances and energies, per V, are from rougher runs with fewer k-points, on the structure relaxed from parallel spins. With the two compared states relaxed and with the full k-points, the best other state of short period lies 31 meV per V higher. An order that turns over less often, as with two layers up and two down, lies closer to parallel spins, at +17.0 meV per V with the full k-points, but isn't counted as the best other state. The list leaves out further states, from +38 up.", "The electrons with a U may settle in several states, and this is the lowest that a search found in this cell."]}}